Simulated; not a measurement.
{"subject": "A step of wet etching: the Si–C bond of SiF₃–CH₃, attacked in water by F⁻, with 4 further water molecules", "context": "The cluster is a free molecule that stands for one site of a low-k organosilicate, with no lattice to hold it. The etchant is met in ammonium fluoride and buffered HF. Clusters and etchants are crossed systematically, so this needn't be a workable etch, and one step's rate isn't a film's etch rate.", "cluster_smiles": "F[Si:1](F)(F)[CH3:2]", "etchant_smiles": "[F-:3]", "numbered_atoms": "1 is the centre, 2 leaves it, and 3 or an atom like it attacks. Protons on N, O, S and halogens are free to move, so the names are of the starting forms.", "total_charge": -1, "method": {"search": "A learned potential (OrbMol-v2), with a correction for the solvent that we fitted to DFT, searched at random for the complexes, intermediates and saddles, with protons passing directly or by way of the other molecules. It kept only paths on which the named etchant breaks the named bond, though a water may bind the centre too, and which leave the cluster's other bonds whole. So an attack by another of the molecules, on another bond or on a capping group may be faster. Most of that search ran on a quicker network that we taught to copy the potential, which then refined the lowest. All structures are closed shells, so no path by way of radicals, or of the solid's own electrons and holes, was searched.", "structures_and_vibrations": "B3LYP-D4 in PySCF, in a C-PCM continuum of water with SMD's radii (but at least 2 Å for metals), then converged the lowest candidates, followed each saddle downhill to both its ends by relaxations in short steps, and gave the vibrations, by differences of its forces. Its basis is def2-SVP on H to F, and def2-TZVP on heavier atoms without the main groups' f functions, with diffuse functions on N, chalcogens and halogens. Every structure, vibration and energy here is from DFT or beyond. ", "energies": "Final energies are single points by PySCF, in the def2-TZVPD basis with density fitting, in SMD's continuum of water at 25 °C, with SMD18's radii for Br and I and at least 2 Å for each metal. Elements past Kr have def2's scalar-relativistic core potentials, and there is no other relativity, no spin–orbit coupling and no counterpoise correction. The second continuum is C-PCM, with 1.2 times the van der Waals radii (1.32 Å for H, and at least 2.4 Å for metals) and no surface tensions. The values in a vacuum are on the same structures. There most ions with two or more negative charges don't bind their last electrons, which only the basis holds in. CCSD(T) is a composite estimate of its basis limit in a vacuum, with ωB97M-V's solvation energy added: Hartree–Fock in quadruple zeta, MP2's correlation extrapolated from triple and quadruple zeta (both by PySCF), and Psi4's DLPNO-CCSD(T) less its local MP2 in triple zeta, with its normal cut-offs, but for a tight one on pairs and looser ones on triples. The bases are jun-cc-pV(n+d)Z for H, B to F and Al to Cl, cc-pwCVnZ for the d block, and aug-cc-pwCVnZ less its highest diffuse shell for the heavier p block, with core potentials from Cu on. The d block's outer cores and the heavier p block's d shells are correlated, and other cores are frozen. On 14 small reactions of ours, the local approximation was 0.014 eV (0.6% of their mean size) from canonical CCSD(T) on average, and at most 0.04 eV (3%), and bound every complex a little too weakly.", "charges_and_bond_orders": "Charges, Wiberg's bond orders (both in intrinsic atomic orbitals) and frontier levels are ωB97M-V's in SMD. Atoms are numbered by their lines in that point's own structure, and angles are in degrees.", "free_energies": "A free energy adds to each method's energy the zero-point and thermal terms of a rigid rotor and harmonic oscillator, with Grimme's free-rotor entropy for soft modes, at 1 mol/L. Each state is the lowest arrangement that was found for it, with no symmetry number or entropy of conformers, so values are for one bond. Changes of conformer and of hydrogen bonds, the moves of protons away from an intermediate's centre or within the reactants' and products' complexes, and a metal's uptake of water are all taken to be fast.", "barriers_and_rates": "The barrier is the largest rise in free energy along the path, from the separate reactants, their complex, or any intermediate that is reached before that rise's top. B3LYP-D4, with estimated thermal terms, judges which minima off the path are so reached. But where such a minimum seemed deep enough to raise the barrier, and its way in lay within about 30 kJ/mol of that top, ωB97M-V at 25 °C settles it for all methods. Every method's barrier is along the path that is lowest by ωB97M-V, which needn't be its own lowest. Rates are Eyring's, with no tunnelling or recrossing. The continuum is that of pure water at 25 °C at every temperature, which is a rough stand-in for a hot or concentrated bath, and its own entropy is counted in the energy. Bringing molecules together costs a gas's entropy here, so a barrier from the separate reactants probably grows too fast with temperature, by roughly 15 kJ/mol in 100 K, and these rates give no reliable activation energy."}, "known_errors": "These calculations missed their check against measurements, in every method. On 31 measured rates of molecules in water, ωB97M-V's barriers are 13 kJ/mol (17%) off on average, which is over a hundredfold in rate. It orders 49 of 53 clearly different pairs of molecules' rates rightly, but its differences are about as far off as the measured ones are large. Against 19 etch rates of Si, Ge and their compounds, each taken as one site's barrier, it's 27 kJ/mol (30%) off, and orders only 16 of 21 clear pairs rightly, so it doesn't predict selectivities. Its 22 activation energies are 30 kJ/mol (51%) too low on average. No molecule tested an oxidation, fluoride's attack on Si, or any bond of Si or Ge but Si–O, and nothing tested HfO₂, ZrO₂, a low-k film or any III–V compound but AlN. Converging and vibrating the structures again in a triple-zeta basis on every atom moved 21 smaller cases' barriers by 1.2 kJ/mol (1.4%) on average, and by at most 4. The forces leave out the grid's response. Adding it, on a finer grid, moved 34 structures' free energies by 0.3 kJ/mol on average (0.4% of a typical barrier), and by at most 3.", "separate_reactants": {"about": "The zero of every level is the cluster alone at 1 mol/L, and the etchant together with its waters at 1 mol/L, each in the continuum. The etchant's waters are arranged as in a further search, for forms with fewer hydrogen bonds, whose softer vibrations lower the free energy. ", "cluster": {"centre": "Si2", "centre's_charge": 2.04, "centre's_neighbours": [{"atoms": "Si2–C1", "group": "CH₃, which leaves", "length_ang": 1.815, "bond_order": 0.85, "charge": -0.97}, {"atoms": "Si2–F3", "group": "F", "length_ang": 1.599, "bond_order": 0.65, "charge": -0.57, "hydrogen_bonds_accepted": 0, "angle_from_the_leaving_atom": 113}, {"atoms": "Si2–F4", "group": "F", "length_ang": 1.599, "bond_order": 0.65, "charge": -0.57, "hydrogen_bonds_accepted": 0, "angle_from_the_leaving_atom": 113}, {"atoms": "Si2–F5", "group": "F", "length_ang": 1.599, "bond_order": 0.65, "charge": -0.57, "hydrogen_bonds_accepted": 0, "angle_from_the_leaving_atom": 113}], "highest_filled_eV": -12.514, "lowest_empty_eV": 0.85}, "etchant_with_its_waters": {"molecules": "F⁻ + 4 H₂O", "highest_filled_eV": -11.175, "imaginary_modes_counted_as_real_per_cm": ["52i", "10i"]}}, "mechanism": "associative: the centre takes a new group, and the bond breaks afterwards", "lowest_path_found": [{"point": "held point 1", "what": "No lower saddle was found for this part, in which Si2–F6 forms. In its place this is the structure relaxed with Si2–F6 held apart, from which DFT falls to the bonded side when it's let go.", "force_left_on_that_bond_eV_per_ang": 0.02, "free_energy_at_25_C_kJ_per_mol": {"ωB97M-V": 45.9, "PBE0-D3(BJ)": 47.0, "r²SCAN-D4": 41.0, "LC-ωPBE-D3(BJ)": 49.8, "CCSD(T)": 49.2, "ωB97M-V in C-PCM": 48.5}, "energy_without_thermal_terms_by_ωB97M-V_kJ_per_mol": -22.1, "centre": "Si2", "centre's_charge": 2.02, "centre's_neighbours": [{"atoms": "Si2–C5", "group": "CH₃, which leaves", "length_ang": 1.815, "bond_order": 0.85, "charge": -0.96}, {"atoms": "Si2–F1", "group": "F", "length_ang": 1.598, "bond_order": 0.65, "charge": -0.57, "hydrogen_bonds_accepted": 0, "angle_from_the_leaving_atom": 115}, {"atoms": "Si2–F3", "group": "F", "length_ang": 1.605, "bond_order": 0.64, "charge": -0.58, "hydrogen_bonds_accepted": 0, "angle_from_the_leaving_atom": 111}, {"atoms": "Si2–F4", "group": "F", "length_ang": 1.598, "bond_order": 0.65, "charge": -0.57, "hydrogen_bonds_accepted": 0, "angle_from_the_leaving_atom": 115}, {"atoms": "Si2–F6", "group": "F", "length_ang": 3.279, "bond_order": 0, "charge": -0.69, "hydrogen_bonds_accepted": 3, "angle_from_the_leaving_atom": 75}]}, {"point": "intermediate 1", "what": "an adduct", "molecules": "SiCH₃F₄⁻ + 4 H₂O", "free_energy_at_25_C_kJ_per_mol": {"ωB97M-V": 12.5, "PBE0-D3(BJ)": 17.0, "r²SCAN-D4": 10.6, "LC-ωPBE-D3(BJ)": 22.1, "CCSD(T)": 16.9, "ωB97M-V in C-PCM": 5.6}, "energy_without_thermal_terms_by_ωB97M-V_kJ_per_mol": -69.0, "centre": "Si2", "centre's_charge": 1.95, "centre's_neighbours": [{"atoms": "Si2–C5", "group": "CH₃, which leaves", "length_ang": 1.86, "bond_order": 0.79, "charge": -0.94}, {"atoms": "Si2–F1", "group": "F", "length_ang": 1.708, "bond_order": 0.51, "charge": -0.66, "hydrogen_bonds_accepted": 0, "angle_from_the_leaving_atom": 94}, {"atoms": "Si2–F3", "group": "F", "length_ang": 1.659, "bond_order": 0.58, "charge": -0.59, "hydrogen_bonds_accepted": 1, "angle_from_the_leaving_atom": 121}, {"atoms": "Si2–F4", "group": "F", "length_ang": 1.658, "bond_order": 0.58, "charge": -0.59, "hydrogen_bonds_accepted": 1, "angle_from_the_leaving_atom": 121}, {"atoms": "Si2–F6", "group": "F", "length_ang": 1.735, "bond_order": 0.48, "charge": -0.63, "hydrogen_bonds_accepted": 1, "angle_from_the_leaving_atom": 95}]}, {"point": "saddle 1", "what": "Between the two ends of its descents, Si2–O7 forms.", "unstable_mode_per_cm": "42i", "that_mode_mostly_changes": ["Si2–O7"], "free_energy_at_25_C_kJ_per_mol": {"ωB97M-V": 31.4, "PBE0-D3(BJ)": 42.9, "r²SCAN-D4": 31.8, "LC-ωPBE-D3(BJ)": 43.4, "CCSD(T)": 38.3, "ωB97M-V in C-PCM": 24.5}, "energy_without_thermal_terms_by_ωB97M-V_kJ_per_mol": -47.7, "centre": "Si2", "centre's_charge": 1.93, "centre's_neighbours": [{"atoms": "Si2–C5", "group": "CH₃, which leaves", "length_ang": 1.866, "bond_order": 0.76, "charge": -0.94}, {"atoms": "Si2–F1", "group": "F", "length_ang": 1.685, "bond_order": 0.54, "charge": -0.64, "hydrogen_bonds_accepted": 0, "angle_from_the_leaving_atom": 103}, {"atoms": "Si2–F3", "group": "F", "length_ang": 1.682, "bond_order": 0.55, "charge": -0.63, "hydrogen_bonds_accepted": 0, "angle_from_the_leaving_atom": 104}, {"atoms": "Si2–F4", "group": "F", "length_ang": 1.703, "bond_order": 0.51, "charge": -0.61, "hydrogen_bonds_accepted": 1, "angle_from_the_leaving_atom": 103}, {"atoms": "Si2–F6", "group": "F", "length_ang": 1.709, "bond_order": 0.51, "charge": -0.61, "hydrogen_bonds_accepted": 1, "angle_from_the_leaving_atom": 100}, {"atoms": "Si2–O7", "group": "OH₂", "length_ang": 2.672, "bond_order": 0.11, "charge": -0.78, "hydrogen_bonds_accepted": 0, "angle_from_the_leaving_atom": 178}]}, {"point": "intermediate 2", "what": "an adduct", "molecules": "SiCH₅OF₄⁻ + 3 H₂O", "free_energy_at_25_C_kJ_per_mol": {"ωB97M-V": 30.8, "PBE0-D3(BJ)": 43.0, "r²SCAN-D4": 30.0, "LC-ωPBE-D3(BJ)": 41.8, "CCSD(T)": 40.7, "ωB97M-V in C-PCM": 23.8}, "energy_without_thermal_terms_by_ωB97M-V_kJ_per_mol": -57.0, "centre": "Si2", "centre's_charge": 1.89, "centre's_neighbours": [{"atoms": "Si2–C5", "group": "CH₃, which leaves", "length_ang": 1.893, "bond_order": 0.73, "charge": -0.93}, {"atoms": "Si2–F1", "group": "F", "length_ang": 1.704, "bond_order": 0.51, "charge": -0.66, "hydrogen_bonds_accepted": 0, "angle_from_the_leaving_atom": 98}, {"atoms": "Si2–F3", "group": "F", "length_ang": 1.707, "bond_order": 0.51, "charge": -0.65, "hydrogen_bonds_accepted": 0, "angle_from_the_leaving_atom": 98}, {"atoms": "Si2–F4", "group": "F", "length_ang": 1.728, "bond_order": 0.47, "charge": -0.62, "hydrogen_bonds_accepted": 1, "angle_from_the_leaving_atom": 97}, {"atoms": "Si2–F6", "group": "F", "length_ang": 1.738, "bond_order": 0.47, "charge": -0.62, "hydrogen_bonds_accepted": 1, "angle_from_the_leaving_atom": 94}, {"atoms": "Si2–O7", "group": "OH₂", "length_ang": 2.037, "bond_order": 0.33, "charge": -0.7, "hydrogen_bonds_accepted": 0, "angle_from_the_leaving_atom": 178}]}, {"point": "saddle 2", "what": "Between the two ends of its descents, Si2–C5 breaks and H14 moves from O7 to C5.", "unstable_mode_per_cm": "1517i", "that_mode_mostly_changes": ["C5–H14", "O7–H14"], "free_energy_at_25_C_kJ_per_mol": {"ωB97M-V": 134.2, "PBE0-D3(BJ)": 135.9, "r²SCAN-D4": 118.4, "LC-ωPBE-D3(BJ)": 141.1, "CCSD(T)": 146.4, "ωB97M-V in C-PCM": 127.0}, "energy_without_thermal_terms_by_ωB97M-V_kJ_per_mol": 58.0, "centre": "Si2", "centre's_charge": 1.97, "centre's_neighbours": [{"atoms": "Si2–C5", "group": "CH₃, which leaves", "length_ang": 2.156, "bond_order": 0.37, "charge": -0.91}, {"atoms": "Si2–F1", "group": "F", "length_ang": 1.715, "bond_order": 0.48, "charge": -0.62, "hydrogen_bonds_accepted": 1, "angle_from_the_leaving_atom": 89}, {"atoms": "Si2–F3", "group": "F", "length_ang": 1.693, "bond_order": 0.52, "charge": -0.6, "hydrogen_bonds_accepted": 1, "angle_from_the_leaving_atom": 174}, {"atoms": "Si2–F4", "group": "F", "length_ang": 1.674, "bond_order": 0.54, "charge": -0.63, "hydrogen_bonds_accepted": 0, "angle_from_the_leaving_atom": 90}, {"atoms": "Si2–F6", "group": "F", "length_ang": 1.685, "bond_order": 0.52, "charge": -0.65, "hydrogen_bonds_accepted": 0, "angle_from_the_leaving_atom": 90}, {"atoms": "Si2–O7", "group": "OH₂", "length_ang": 1.822, "bond_order": 0.45, "charge": -0.84, "hydrogen_bonds_accepted": 0, "angle_from_the_leaving_atom": 80}], "other_changing_bonds": [{"atoms": "C5–H14", "length_ang": 1.403, "bond_order": 0.37}, {"atoms": "O7–H14", "length_ang": 1.24, "bond_order": 0.38}]}, {"point": "the products' complex", "molecules": "SiHOF₄⁻ + CH₄ + 3 H₂O", "free_energy_at_25_C_kJ_per_mol": {"ωB97M-V": -90.7, "PBE0-D3(BJ)": -80.9, "r²SCAN-D4": -95.6, "LC-ωPBE-D3(BJ)": -81.6, "CCSD(T)": -90.3, "ωB97M-V in C-PCM": -102.9}, "energy_without_thermal_terms_by_ωB97M-V_kJ_per_mol": -164.1, "centre": "Si2", "centre's_charge": 2.04, "centre's_neighbours": [{"atoms": "Si2–C5", "group": "CH₄, which leaves", "length_ang": 4.11, "bond_order": 0, "charge": -0.67}, {"atoms": "Si2–F1", "group": "F", "length_ang": 1.642, "bond_order": 0.59, "charge": -0.61, "hydrogen_bonds_accepted": 0}, {"atoms": "Si2–F3", "group": "F", "length_ang": 1.7, "bond_order": 0.51, "charge": -0.66, "hydrogen_bonds_accepted": 0}, {"atoms": "Si2–F4", "group": "F", "length_ang": 1.693, "bond_order": 0.52, "charge": -0.65, "hydrogen_bonds_accepted": 0}, {"atoms": "Si2–F6", "group": "F", "length_ang": 1.642, "bond_order": 0.59, "charge": -0.61, "hydrogen_bonds_accepted": 0}, {"atoms": "Si2–O8", "group": "OH", "length_ang": 1.655, "bond_order": 0.71, "charge": -0.9, "hydrogen_bonds_accepted": 1}]}], "barrier": {"at_25_C_kJ_per_mol": {"ωB97M-V": 134.2, "PBE0-D3(BJ)": 135.9, "r²SCAN-D4": 118.4, "LC-ωPBE-D3(BJ)": 141.1, "CCSD(T)": 146.4, "ωB97M-V in C-PCM": 127.0}, "range_over_the_methods_kJ_per_mol": 28.0, "that_range_as_percent_of_ωB97M-V's_barrier": 21, "by_ωB97M-V_it_runs": "from the separate reactants to saddle 2", "its_parts_by_ωB97M-V_kJ_per_mol": {"energy_in_a_vacuum": 26.7, "the_continuum": 31.2, "zero_point_energy": 6.7, "thermal_enthalpy": -8.5, "minus_T_times_entropy": 78.0}, "the_same_rise_by_the_structures'_B3LYP-D4_kJ_per_mol": 158.1}, "rates": [{"celsius": 25, "barrier_by_ωB97M-V_kJ_per_mol": 134.2, "log10_of_the_rate_per_second_with_1_mol_per_L_of_etchant": {"ωB97M-V": -10.7, "PBE0-D3(BJ)": -11.0, "r²SCAN-D4": -8.0, "LC-ωPBE-D3(BJ)": -11.9, "CCSD(T)": -12.9, "ωB97M-V in C-PCM": -9.4}, "log10_of_the_dilute_rate_constant_from_the_separate_reactants_by_ωB97M-V_L_per_mol_s": -10.7}, {"celsius": 80, "barrier_by_ωB97M-V_kJ_per_mol": 147.4, "log10_of_the_rate_per_second_with_1_mol_per_L_of_etchant": {"ωB97M-V": -8.9, "PBE0-D3(BJ)": -9.2, "r²SCAN-D4": -6.6, "LC-ωPBE-D3(BJ)": -10.0, "CCSD(T)": -10.8, "ωB97M-V in C-PCM": -7.9}}], "no_reactants'_complex": "By ωB97M-V at 25 °C, the lowest that was found lies above both the separate reactants and a saddle or held point that leads on from it, so it's left out, and the path starts from the separate reactants.", "net_reaction": {"about": "That bond's reaction with the neutral reagent, between separate molecules in the continuum with no explicit water, each at 1 mol/L but for water, which is pure. Against eight measured equilibria, ωB97M-V's net reactions are 28 kJ/mol (109%) too favourable for the four in which HF replaces a borate's OH, and 6 (47%) off on average for the rest. Against the NBS tables (Wagman et al., J. Phys. Chem. Ref. Data 11, Suppl. 2, 1982), ωB97M-V in SMD hydrates a lone HF 14 kJ/mol (43%) too weakly, and a water 4 kJ/mol (16%) too strongly, which by itself makes the side with HF too high.", "smiles": "C[Si](F)(F)F + F >> C + F[Si](F)(F)F", "free_energy_at_25_C_kJ_per_mol": {"ωB97M-V": -93.1, "PBE0-D3(BJ)": -87.0, "r²SCAN-D4": -101.4, "LC-ωPBE-D3(BJ)": -85.7, "CCSD(T)": -99.3, "ωB97M-V in C-PCM": -100.1}, "energy_without_thermal_terms_by_ωB97M-V_kJ_per_mol": -92.0}, "other_saddles_or_held_points": {"about": "These are the structures' own B3LYP-D4 energies, with no thermal terms, above the separate reactants. None is on the paths above.", "list": [{"between": ["intermediate 3", "an adduct"], "is_a_saddle": true, "energy_kJ_per_mol": 3.5, "changing_bonds_ang": ["Si–F 2.19", "F–H 1.21", "O–H 1.14"]}, {"between": ["the products' complex", "an adduct"], "is_a_saddle": true, "energy_kJ_per_mol": 105.5, "changing_bonds_ang": ["Si–C 2.24", "C–H 1.42", "O–H 1.21"]}]}, "starts_in_the_search": 7840, "doubts": ["Some of these results are doubtful; see the notes after them."], "series": ["Si–CH₃, with OH or F on the centre, in which what changes is the number of F groups on the centre", "SiF₃ bound to an organic group, in which what changes is the group that leaves", "SiF₃ bound to a bridging C, in which what changes is the group that leaves", "SiF₃–CH₃ with each etchant"], "structures_ang": {"the separate cluster": ["C -0.373 -0.771 -0.523", "Si 0.302 0.623 0.422", "F 0.434 0.323 1.987", "F 1.766 1.061 -0.048", "F -0.587 1.948 0.321", "H 0.281 -1.651 -0.417", "H -0.444 -0.506 -1.590", "H -1.378 -1.027 -0.152"], "held point 1": ["F 1.640 0.628 0.860", "Si 1.976 -0.148 -0.496", "F 3.576 -0.072 -0.602", "F 1.683 -1.693 -0.214", "C 1.179 0.535 -1.977", "F -1.236 -0.576 0.011", "O -1.442 1.983 0.223", "O -0.951 1.603 2.982", "O -1.214 -2.114 -2.073", "O -0.685 -1.169 2.456", "H 0.087 0.494 -1.871", "H 1.479 -0.046 -2.863", "H 1.494 1.581 -2.116", "H -1.355 0.995 0.082", "H -0.688 2.370 -0.246", "H -0.824 0.631 2.918", "H -1.113 1.864 2.048", "H -1.231 -1.535 -1.259", "H -1.745 -2.889 -1.838", "H -0.870 -0.991 1.487", "H 0.240 -1.451 2.488"], "intermediate 1": ["F -1.218 1.620 1.873", "Si 0.305 1.064 1.335", "F -0.079 1.635 -0.175", "F -0.174 -0.476 1.723", "C 1.252 2.110 2.547", "F 1.720 0.361 0.620", "O -0.543 0.326 -2.675", "O 1.527 -1.257 -1.618", "O -0.460 -2.594 -0.199", "O -2.400 -1.571 -1.863", "H 2.339 1.965 2.492", "H 0.914 1.887 3.572", "H 1.028 3.174 2.364", "H -1.270 -0.295 -2.431", "H -0.455 0.905 -1.897", "H 0.869 -0.730 -2.129", "H 1.720 -0.686 -0.846", "H -0.464 -2.012 0.582", "H 0.292 -2.242 -0.735", "H -3.121 -1.201 -1.332", "H -1.782 -1.983 -1.207"], "saddle 1": ["F -1.009 1.491 2.215", "Si 0.108 1.272 0.972", "F -0.157 2.873 0.529", "F -0.297 -0.381 1.017", "C 1.746 1.317 1.863", "F 0.645 1.006 -0.628", "O -2.203 1.162 -0.363", "O 0.575 -1.278 -2.156", "O 0.861 -2.730 0.227", "O -2.162 -1.009 -2.103", "H 1.620 1.512 2.940", "H 2.396 2.106 1.452", "H 2.279 0.359 1.756", "H -2.199 0.400 -0.990", "H -2.184 1.946 -0.931", "H 0.753 -1.934 -1.446", "H 0.677 -0.424 -1.688", "H 0.511 -1.906 0.626", "H 1.774 -2.794 0.547", "H -2.542 -1.791 -1.674", "H -1.192 -1.197 -2.166"], "intermediate 2": ["F -1.110 1.486 2.178", "Si -0.083 1.239 0.840", "F -0.197 2.897 0.451", "F -0.365 -0.460 0.981", "C 1.566 1.288 1.767", "F 0.647 0.957 -0.712", "O -1.829 1.145 -0.207", "O 0.591 -1.313 -2.201", "O 0.890 -2.721 0.206", "O -2.098 -0.881 -1.920", "H 1.433 1.477 2.845", "H 2.221 2.083 1.372", "H 2.113 0.336 1.664", "H -1.925 0.374 -0.842", "H -1.957 1.949 -0.735", "H 0.781 -1.961 -1.486", "H 0.708 -0.452 -1.742", "H 0.492 -1.904 0.580", "H 1.796 -2.738 0.549", "H -2.515 -1.647 -1.497", "H -1.159 -1.155 -2.087"], "saddle 2": ["F 0.456 0.480 0.999", "Si 1.337 0.542 -0.471", "F 0.628 2.041 -0.815", "F 2.652 1.182 0.343", "C 2.053 -1.452 -0.072", "F 2.187 0.560 -1.926", "O 0.040 -0.430 -1.303", "O -1.451 -1.029 2.215", "O -2.042 2.450 -0.242", "O -2.499 -0.302 -0.293", "H 3.033 -1.441 -0.566", "H 2.168 -1.405 1.019", "H 1.630 -2.458 -0.275", "H 0.858 -1.181 -0.754", "H -2.440 2.940 -0.978", "H -2.313 -0.603 0.623", "H -1.195 -1.963 2.244", "H -1.091 2.384 -0.468", "H -0.666 -0.562 1.860", "H -2.474 0.682 -0.244", "H -0.868 -0.434 -0.897"], "the products' complex": ["F 0.174 -0.752 -4.030", "Si 0.543 -0.347 -2.482", "F -0.451 1.026 -2.628", "F 1.575 -1.685 -2.393", "C 1.104 1.743 1.012", "F 1.837 0.642 -2.280", "O 0.576 -2.060 1.078", "O -0.337 -0.937 -1.211", "O -2.314 0.409 0.088", "O -1.239 -0.514 2.449", "H 0.239 1.959 0.369", "H 1.927 2.429 0.765", "H 1.426 0.706 0.846", "H 0.365 -3.006 1.077", "H 0.298 -1.730 0.186", "H 0.819 1.874 2.066", "H -1.071 -0.371 -0.862", "H -2.209 1.371 0.046", "H -1.974 0.153 0.983", "H -0.555 -1.100 2.038", "H -0.732 0.189 2.884"], "saddle 3": ["F 0.292 -1.328 -0.885", "Si 1.382 -0.812 0.198", "F 0.795 -0.069 1.508", "F 2.635 -1.792 0.482", "C 2.177 0.585 -0.715", "F -2.048 -2.148 1.532", "O -1.813 0.725 -1.476", "O -0.723 3.241 -1.742", "O -2.320 0.352 1.167", "O 0.385 -2.571 1.250", "H 2.960 1.056 -0.101", "H 2.638 0.229 -1.650", "H 1.431 1.353 -0.972", "H -1.154 0.042 -1.677", "H -2.014 0.588 -0.511", "H 0.110 3.240 -1.248", "H -1.079 2.325 -1.632", "H -1.560 0.748 1.618", "H -2.224 -0.640 1.329", "H 0.751 -2.710 2.137", "H -0.620 -2.412 1.386"], "intermediate 3": ["F -1.052 1.305 3.091", "Si -0.566 1.302 1.511", "F -0.502 3.030 1.570", "F -0.829 -0.433 1.514", "C 1.248 1.086 1.127", "F 2.403 -0.028 -2.600", "O -1.755 1.386 0.313", "O 0.605 -1.521 -1.975", "O 0.828 -2.350 0.611", "O -1.756 -0.205 -1.892", "H 1.360 0.570 0.160", "H 1.724 0.444 1.886", "H 1.796 2.037 1.078", "H -1.781 0.351 -1.072", "H -1.950 2.295 0.041", "H 0.726 -1.868 -1.053", "H 1.644 -0.646 -2.321", "H 0.222 -1.683 1.006", "H 0.396 -3.205 0.760", "H -2.495 -0.824 -1.800", "H -0.266 -1.040 -1.955"], "saddle 4": ["F 0.785 -0.241 -1.691", "Si 0.299 -1.337 -0.504", "F -1.250 -0.854 -0.652", "F -0.055 -2.221 0.868", "C 1.843 -0.531 0.606", "F -0.088 1.001 1.273", "O -1.591 -0.599 2.845", "O 0.683 -2.686 -1.376", "O -1.733 2.517 -0.145", "O -0.837 1.875 -2.704", "H 2.443 0.318 0.257", "H 2.004 -0.769 1.666", "H 2.274 -1.404 0.073", "H -1.325 -1.436 2.431", "H -1.087 0.067 2.323", "H 0.767 0.135 0.801", "H 0.988 -2.524 -2.281", "H -1.556 3.433 0.116", "H -1.114 1.970 0.401", "H -1.185 2.163 -1.829", "H -0.264 1.121 -2.478"]}, "notes_on_the_results": {"doubts": ["For saddle 3: a further imaginary mode of 106i cm⁻¹ remained, though it was pushed along that mode and relaxed again."]}, "run_times": ["search by a learned potential (OrbMol-v2) plus a model of solvation, 2 runs (13 to 21 atoms): 417 to 1,343 s each on 16 vCPUs (AMD EPYC).", "convergence of saddles, with the descents to their ends, by B3LYP-D4 in C-PCM water, in PySCF, 9 runs (21 atoms): 295 to 896 s each on 8 vCPUs (AMD EPYC).", "relaxation of the lowest candidates by B3LYP-D4 in C-PCM water, in PySCF, 6 runs (21 atoms): 22 to 396 s each on 8 vCPUs (AMD EPYC, Intel Xeon).", "vibrations by B3LYP-D4 in C-PCM water, in PySCF, 10 runs (21 atoms): 311 to 498 s each on 16 vCPUs (AMD EPYC, Intel Xeon).", "def2-TZVPD single points in PySCF, in four functionals in SMD water, and in ωB97M-V also in C-PCM and a vacuum, 18 runs (2 to 21 atoms): 11 to 616 s each on 4 vCPUs (AMD EPYC, Intel Xeon).", "search by a learned potential (OrbMol-v2) plus a model of solvation, 4 runs (2 to 8 atoms): 11 to 22 s each on 4 vCPUs (AMD EPYC, Intel Xeon).", "relaxation of the lowest candidates by B3LYP-D4 in C-PCM water, in PySCF, 5 runs (2 to 13 atoms): 12 to 125 s each on 4 vCPUs (AMD EPYC, Intel Xeon).", "vibrations by B3LYP-D4 in C-PCM water, in PySCF, 5 runs (2 to 13 atoms): 7 to 176 s each on 4 vCPUs (AMD EPYC)."]}